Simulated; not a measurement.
{"formula": "La7Y", "space_group": "Fm-3m", "property": "relaxed structure and formation energy", "method": {"name": "r²SCAN", "program": "dft", "known_error": "On alloys and other crystals with few anions or none in our tests, it missed measured formation enthalpies by 0.05 eV per atom and volumes by 1.5% on average. Its competing phases and elements may have used any of our builds. Put on one zero, their energies agreed within 0.13 meV per atom in nine of ten, but about one magnetic run in fifty ended in another state."}, "notes": ["A learned potential took the relaxation's first steps, and DFT finished it. No distortion of lower symmetry was looked for, except any that an order of spins or orbitals brings, so the crystal may be unstable against one.", "The hull is built from a list of measured and predicted phases of these elements, in the same method. Most of those were relaxed by a learned potential and then loosely by DFT, which in a few left the potential's cell as it was.", "In our tests the cohesive energies of 22 transition metals missed by 0.4 eV per atom on average, and a compound carries its elements' errors in proportion.", "The states at the Fermi level are averaged over about 0.1 eV.", "A label such as La1 counts that element's sites, in the structure's order.", "The formation energy is relative to double hcp La and hcp Y (ferromagnetic in r²SCAN, unlike the real metal; the moments lower that metal by about 40 meV per Y atom)."], "structure": {"cell": {"a": 10.539}, "sites": [["La", "4a", 0, 0, 0], ["La", "24d", 0, 0.25, 0.25], ["Y", "4b", 0.5, 0.5, 0.5]], "relaxed_in": "r²SCAN", "before_relaxation": {"source": "a calculated one from the Alexandria database", "space_group": "Fm-3m", "cell": {"a": 10.507}, "sites": [["La", "4a", 0, 0, 0], ["La", "24d", 0, 0.25, 0.25], ["Y", "4b", 0.5, 0.5, 0.5]]}}, "values": {"formation_energy_eV_per_atom": 0.016, "energy_above_hull_meV_per_atom": 16, "cohesive_energy_eV_per_atom": 3.94, "band_gap_eV": 0.0, "states_at_fermi_level_per_eV_per_atom": 1.64, "unenhanced_sommerfeld_coefficient_mJ_per_K2_per_mol_of_atoms": 3.88, "density_g_per_cm3": 6.02, "volume_Å3_per_atom": 36.58, "magnetic_order": "none", "dimensions_of_bonding": 3, "is_polar": false, "nearest_neighbours_Å": {"La–La": 3.73, "La–Y": 3.73}, "neighbours": {"La1": "12 La at 3.73 Å [cuboctahedron]", "La2": "10 La at 3.73 Å and 2 Y at 3.73 Å [cuboctahedron]", "Y": "12 La at 3.73 Å [cuboctahedron]"}, "lowest_mixture_of_other_formulas": [{"formula": "La", "share_of_atoms": 0.875}, {"formula": "Y", "share_of_atoms": 0.125}], "energy_above_that_mixture_meV_per_atom": 16}, "notes_on_the_results": {"notes": ["An estimate puts this formula's other structure higher. It rests on a stored DFT result in the DFT code's r²SCAN+rVV10, shifted by a fit to the scale of the DFT code's r²SCAN. Only the shift depends on a structure that a learned potential relaxed. The nearest is in space group P-6m2, and is estimated to lie about 25 meV per atom higher.", "The relaxed crystal is itself among the listed phases, one from Alexandria.", "No lower state came from starting with parallel spins. The first, coarse run had moments, which died in the relaxation."]}, "run_times": {"relaxation_and_ground_state": ["The learned potential PET-MAD, first guess at the structure, which DFT may not use (8 atoms): 12 s on 4 vCPUs (AMD EPYC).", "r²SCAN single point, 4 runs (8 atoms): from 6 s (5×5×5 k-mesh, light settings) to 12 s (5×5×5 k-mesh, spin-polarised, light settings) on 4 vCPUs (AMD EPYC), summing to 39 s.", "r²SCAN relaxation, 3 runs (8 atoms, 4 steps): from 10 s to 11 s (both of those: 5×5×5 k-mesh, spin-polarised) on 16 vCPUs (AMD EPYC), summing to 31 s.", "r²SCAN single point with band energies (8 atoms, 6×6×6 k-mesh, bands at 47 k-points): 27 s on 4 vCPUs (AMD EPYC).", "Together these used 13 vCPU-minutes."]}}